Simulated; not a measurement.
{"formula": "ZnGa6Al", "space_group": "C2/m", "property": "orbital make-up of the electronic states", "method": {"name": "r²SCAN, with Löwdin's projections of the states", "program": "our DFT code", "known_error": "In our tests on 61 crystals, our DFT code and VASP agreed within 0.05 eV on a centre and 1 point on a share nine times in ten, but another choice of orbitals often changes a share by 10 to 60% of itself, and typically moves a centre by 0.1 eV, or by 0.3 for an early metal's d and 0.7 for a metal's p."}, "notes": ["Our DFT code projects the states on free atoms' orbitals, made orthogonal by Löwdin's method, and our own script averages over energy, so counts and shares are approximate.", "A shell's centre is the mean energy of the middle 80% of its filled states, over all its element's atoms, and its marks are the means around their 10% and 90% points. Its count includes its share of the bonds, so a formally empty shell has one too.", "In our tests against measurement (in arXiv:1505.05245 and arXiv:2007.11150), r²SCAN put the d states of Zn and Cd 1.6 to 3.2 eV too high.", "Energies are from the Fermi level, and states are counted down to −17 eV. A shell may have gaps between its marks, so its centre is a mean and needn't be a level. Weight in a distant band can pull a mark far out, and the centre too.", "Densities of states are of both spins, and are converged to about 5%, except beside narrow peaks and in dips. Those at the Fermi level are averaged over about 0.1 eV, so beside a steep edge they take in its tail.", "The rest of the states lies in shells that aren't named, such as most elements' outer s, or in no orbital, as between the atoms. Most metals' empty p shells aren't projected on, so their neighbours' counts and shares take in part of that weight."], "values": {"filled_shells": {"Zn 3d": {"electrons_per_atom": 9.9, "centre_eV": -7.84, "lower_mark_eV": -8.1, "upper_mark_eV": -7.4}, "Ga 4s": {"electrons_per_atom": 1.2, "centre_eV": -5.77, "lower_mark_eV": -9.8, "upper_mark_eV": -1.5}, "Ga 4p": {"electrons_per_atom": 2.0, "centre_eV": -3.77, "lower_mark_eV": -8.8, "upper_mark_eV": -0.6}, "Al 3p": {"electrons_per_atom": 2.1, "centre_eV": -4.55, "lower_mark_eV": -9.1, "upper_mark_eV": -0.8}}, "states_at_the_fermi_level_per_eV_per_atom": 0.33, "mean_states_per_eV_per_atom_in_ranges_from_the_fermi_level": {"−1.5 to 0 eV": 0.38, "−0.3 to 0 eV": 0.36, "0 to 0.3 eV": 0.33, "0 to 1.5 eV": 0.35}, "shares_at_the_fermi_level_percent": {"Ga 4p": 66, "Ga 4s": 17, "Al 3p": 9, "the rest": 8}, "states_at_the_fermi_level_per_eV_per_atom_of_its_element": {"Zn 3d": 0.013, "Ga 4s": 0.073, "Ga 4p": 0.29, "Al 3p": 0.23}}, "structure": {"cell": {"a": 7.202, "b": 10.441, "c": 5.405, "beta": 135.22}, "sites": [["Zn", "2a", 0, 0, 0], ["Ga", "4i", 0.4972, 0, 0.248], ["Ga", "8j", 0, 0.2205, 0.7519], ["Al", "2c", 0, 0, 0.5]], "relaxed_in": "r²SCAN", "starting_structure": "a calculated one from the Alexandria database"}, "ground_state": {"method": "r²SCAN", "program": "our DFT code", "energy_above_hull_meV_per_atom": 94, "magnetic_order": "none"}, "notes_on_the_results": {"notes": ["Within 1.5 eV of the Fermi level the density of states, per eV and atom and averaged over about 0.1 eV, is highest (0.40) at −0.35 eV. Within 1.5 eV of the Fermi level it is lowest (0.33) at +0.35 eV."]}, "run_times": {"this_property": ["Our DFT code, r²SCAN single point with density of states (8 atoms, 8×8×8 k-mesh, 15×15×15 k-mesh for the density of states): 47 s on 16 vCPUs (Intel Xeon)."]}}